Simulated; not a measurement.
{"formula": "V3O4F2", "space_group": "Pmn2_1", "property": "electric field gradients and quadrupole couplings", "method": {"name": "r²SCAN+U (U = 1 eV on V)", "program": "dft", "known_error": "In our tests on 74 crystals, none a known magnet or with a U, 83 quadrupole couplings lay typically 10% from the measured ones, but small ones can be far off, and in four salts with nearly degenerate d orbitals Fe's Mössbauer splittings were mostly 1.6 to 3 times too large."}, "notes": ["The gradients are for atoms at rest. Vzz is the tensor's principal value of largest size. A coupling is the size of eQVzz/h, for the isotope's tabulated quadrupole moment Q (Stone, IAEA, INDC(NDS)-0833, 2021). A site's number counts its element's sites in the structure's order.", "The gradients are those of the magnetic state, whose order, uneven filling of the orbitals or slight distortion can give a site a gradient or an asymmetry that the structure's symmetry forbids. Where it makes a site's atoms differ, the largest is given. An NQR line leaves out the hyperfine field of that order, which would split it.", "The remaining notes are on the crystal's structure and ground state.", "In our tests on oxides, the gap in r²SCAN with a U missed measured ones by 0.5 eV on average, and was about as often too wide as too narrow.", "r²SCAN+U can choose the wrong magnetic order, or give one to a crystal that really has none."], "caution": "Some of these results are doubtful; see the notes after them.", "values": {"sites": {"V1": {"Vzz_1e21_V_per_m2": 6.41, "asymmetry": 0.57, "Vzz_axis": "at 83° to its shortest bond (to O)", "isotope": "51V", "quadrupole_coupling_size_MHz": 8.06, "highest_NQR_line_MHz": 1.67}, "V2": {"Vzz_1e21_V_per_m2": 6.09, "asymmetry": 0.0, "Vzz_axis": "along c", "isotope": "51V", "quadrupole_coupling_size_MHz": 7.65, "highest_NQR_line_MHz": 1.64}, "V3": {"Vzz_1e21_V_per_m2": -2.13, "asymmetry": 0.56, "Vzz_axis": "towards a neighbouring O", "isotope": "51V", "quadrupole_coupling_size_MHz": 2.68, "highest_NQR_line_MHz": 0.556}, "O1": {"Vzz_1e21_V_per_m2": -2.76, "asymmetry": 0.48, "isotope": "17O", "quadrupole_coupling_size_MHz": 1.71, "highest_NQR_line_MHz": 0.492}, "O2": {"Vzz_1e21_V_per_m2": -2.89, "asymmetry": 0.13, "isotope": "17O", "quadrupole_coupling_size_MHz": 1.79, "highest_NQR_line_MHz": 0.535}, "O3": {"Vzz_1e21_V_per_m2": -2.82, "asymmetry": 0.44, "isotope": "17O", "quadrupole_coupling_size_MHz": 1.74, "highest_NQR_line_MHz": 0.505}, "O4": {"Vzz_1e21_V_per_m2": -2.57, "asymmetry": 0.41, "isotope": "17O", "quadrupole_coupling_size_MHz": 1.59, "highest_NQR_line_MHz": 0.463}, "F1": {"Vzz_1e21_V_per_m2": -8.19, "asymmetry": 0.88}, "F2": {"Vzz_1e21_V_per_m2": -8.5, "asymmetry": 0.84}}}, "structure": {"cell": {"a": 3.017, "b": 4.606, "c": 13.656}, "sites": [["V", "2a", 0, 0.1911, 0], ["V", "2a", 0, 0.2548, 0.3271], ["V", "2a", 0, 0.3034, 0.6513], ["O", "2a", 0, 0.5235, 0.0913], ["O", "2a", 0, 0.5521, 0.7566], ["O", "2a", 0, 0.9292, 0.8926], ["O", "2a", 0, 0.9911, 0.5653], ["F", "2a", 0, 0.5828, 0.4273], ["F", "2a", 0, 0.9253, 0.2254]], "relaxed_in": "r²SCAN+U (U = 1 eV on V)", "starting_structure": "a calculated one from the Materials Project"}, "ground_state": {"method": "r²SCAN+U", "program": "dft", "energy_above_hull_meV_per_atom": 16, "magnetic_order": "ferromagnetic"}, "notes_on_the_results": {"notes": ["By Löwdin's projections, V1's d orbitals hold 3.25 electrons, and dxy + dx²−y² − (dxz + dyz)/2 − dz² is +0.18, with z along the axis of Vzz; V2's d orbitals hold 3.17 electrons, and dxy + dx²−y² − (dxz + dyz)/2 − dz² is +0.28, with z along the axis of Vzz; V3's d orbitals hold 3.16 electrons, and dxy + dx²−y² − (dxz + dyz)/2 − dz² is +0.40, with z along the axis of Vzz. These counts move charge from anions to cations, so they compare only between sites with like neighbours, and to about 0.03 electron. A positive imbalance makes Vzz more positive, but uneven p orbitals, which aren't counted, often outweigh it.", "Where the asymmetry is near 1, Vzz's sign and axis say little.", "The remaining notes are on the crystal's structure and ground state.", "Another structure of this formula, one from the Materials Project in space group Pmn2_1 too but with its atoms arranged differently, lies 15 meV per atom below the crystal.", "The electrons with a U may settle in several states, and this is the lowest that a search found in this cell."]}, "run_times": {"this_property": ["r²SCAN+U single point with electric field gradients (18 atoms, 192 k-points, spin-polarised): 45 s on 16 vCPUs (AMD EPYC).", "r²SCAN+U single point (18 atoms, 192 k-points, spin-polarised): 46 s on 16 vCPUs (AMD EPYC).", "Together these used 24 vCPU-minutes."]}}